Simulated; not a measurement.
{"formula": "Tm2Au", "space_group": "Pnma", "property": "Bader charges", "method": {"name": "r²SCAN, with Bader's analysis of the density", "program": "our DFT code", "known_error": "In our tests on ten compounds of lanthanides with 4f in the core, our DFT code's charge on the lanthanide was 0.03 to 0.08 e higher than VASP's, and no other element's differed by more."}, "notes": ["A Bader charge is not an oxidation state: in a salt it's usually smaller, and in an alloy it also counts how the atoms share the space.", "Our own script averages the atoms' charges, and gives any maximum of the density on a bond between two like atoms of a non-metal or metalloid to those atoms.", "Electrons between the atoms, as in an electride, count as an atom's unless the density has a maximum there.", "The values leave out spin–orbit coupling.", "The remaining notes are on the crystal's structure and ground state.", "Tm is calculated as trivalent, with its 4f electrons held in the core, so their moment and levels are left out. Its PAW file is pslibrary's, regenerated with an added f projector that was set by agreement with VASP.", "The ground state's values with spin–orbit coupling are our DFT code's without it, plus the changes that VASP finds in r²SCAN, since our DFT code can't add it with our PAW files that hold 4f electrons in the core."], "structure": {"cell": {"a": 6.98, "b": 4.869, "c": 8.729}, "sites": [["Tm", "4c", 0.0129, 0.25, 0.1753], ["Tm", "4c", 0.1473, 0.25, 0.5811], ["Au", "4c", 0.243, 0.25, 0.9026]], "relaxed_in": "r²SCAN", "starting_structure": "a calculated one from the Materials Project"}, "values": {"mean_charges_e": {"Tm": 1.39, "Au": -2.78}, "mean_basin_volumes_Å3": {"Tm": 18.3, "Au": 37.6}}, "ground_state": {"method": "r²SCAN", "program": "our DFT code", "energy_above_hull_meV_per_atom": 0, "magnetic_order_without_4f_moments": "none"}, "run_times": {"this_property": ["Our DFT code, r²SCAN single point with Bader charges (12 atoms, 280 k-points): 58 s on 4 vCPUs (AMD EPYC)."]}}